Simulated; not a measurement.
{"material": "Ga0.75Sc0.25N with Gd on 2.08% of the cation sites, stress-free", "wanted": "its permittivity, stiffness and piezoelectric constants", "series": ["Wurtzites with 1 Gd on cation sites, in a cell of 48 formula units, stress-free: the host changes", "Ga0.75Sc0.25N with 1 X on cation sites, in a cell of 48 formula units, stress-free: the element X changes", "Ga0.75Sc0.25N with n Gd on cation sites, in a cell of 48 formula units, stress-free: the number n changes"], "method": "Plane-wave PAW DFT in our DFT code, at 0 K, in a neutral periodic cell of 48 formula units, Ga35Sc12GdN48, with a smooth cutoff centred at 570 eV (510 in HSE06). Structures were searched with the learned potential PET-MAD, and relaxed on the forces of r²SCAN+rVV10. The cations are in one fixed quasi-random arrangement. The cell's a and c are relaxed, and it keeps its hexagonal shape. The 4f shell of Gd is held in the core. Values in r²SCAN, PBEsol, LDA and HSE06 are each relaxed again in that functional, on its own lattice. Gaps are between the last filled and the first empty level on four k-points that include Γ, after a search for lower electronic states. Optical permittivities and Born charges are by perturbation theory, on k-points that our DFT code refines. The ions' harmonic response, the stiffness and the Berry phases are by finite differences on a shifted 2×2×2 k-mesh, and in HSE06 on those four points.", "definitions": "Permittivities are relative and at fixed strain, stiffnesses are at fixed field, and piezoelectric constants are the proper ones. All are those of one domain, with no part from moving walls, hopping defects or a change of phase. Axis 3 is c, from a cation to the anion that it bonds along c, and the tensors are averaged about it. d33f = e33/C33 and e31f = e31 − e33·C13/C33 are a clamped film's, kt² = e33²/(e33² + ε₀·ε33·C33), and the sound speed is the longitudinal one at open circuit. The effective polar frequency is that at which one vibration with all the Born charges' strength would give the ions' part of the permittivity. The shifts are means along axis 3, for a field or a strain along it, and linearity is tested only there. Coordinations are Hoppe's effective ones.", "known_errors": ["Mean errors of r²SCAN+rVV10 against measurements at room temperature, with marks that were set beforehand: undoped wurtzites' stiffness, 5% on 15 values (mark 10%); undoped wurtzites' piezoelectric constants, 17% on 6 values (mark 20%); undoped wurtzites' static permittivity, 8% on 5 values (mark 15%); d33 in wurtzite alloys other than AlScN, 57% on 4 values (mark 30%), which misses; their gain in d33, 37% on 6 changes with doping (mark 50%); wurtzites' optical permittivity, 12% on 11 values (mark 10%) and 37% on 5 changes with doping (mark 50%), which misses.", "For GaN alone, the sizes were off by these amounts: static permittivity +0 to +1% (2 values); stiffness −2 to +5% (5 values); optical permittivity +1% (1 value).", "Most alloys' measured values are films' or resonators', and laboratories differ by up to about half, so that error may not all be the method's. Strained films, GaN's piezoelectric constants and hosts other than AlN, GaN and ZnO weren't checked against measurements.", "Against denser k-meshes, in three alloys, the semilocal permittivities, stiffnesses and e33 moved by 0.2% at most, and the shears' e by under 2%.", "In 8 polar cells VASP, along our DFT code's patterns of shifts, differed on average by 12.6% in the ions' part of ε33, 1.2% in e33 and 0.3% in C33.", "In 12 nitride alloys, the standard deviation between two or three quasi-random arrangements was 0 to 8% in e33, 1 to 12% in d33f and 0 to 5% in ε33."], "phases": {"wurtzite": {"static_permittivity_33": {"r²SCAN+rVV10": 12.81, "r²SCAN": 12.87, "PBEsol": 13.54, "LDA": 13.17, "HSE06": 12.41}, "static_permittivity_11": {"r²SCAN+rVV10": 10.56, "r²SCAN": 10.63, "PBEsol": 11.16, "LDA": 10.84, "HSE06": 10.21}, "optical_permittivity_33": {"r²SCAN+rVV10": 5.88, "r²SCAN": 5.86, "PBEsol": 6.4, "LDA": 6.28, "HSE06": 5.48}, "optical_permittivity_11": {"r²SCAN+rVV10": 5.74, "r²SCAN": 5.73, "PBEsol": 6.23, "LDA": 6.13, "HSE06": 5.36}, "e33_C_per_m2": {"r²SCAN+rVV10": 1.58, "r²SCAN": 1.49, "PBEsol": 1.55, "LDA": 1.65, "HSE06": 1.51}, "e31_C_per_m2": {"r²SCAN+rVV10": -0.52, "r²SCAN": -0.49, "PBEsol": -0.51, "LDA": -0.55, "HSE06": -0.49}, "e15_C_per_m2": {"r²SCAN+rVV10": -0.29, "r²SCAN": -0.27, "PBEsol": -0.28, "LDA": -0.31, "HSE06": -0.27}, "d33_pm_per_V": {"r²SCAN+rVV10": 9.7, "r²SCAN": 9.0, "PBEsol": 10.1, "LDA": 10.5, "HSE06": 8.9}, "d31_pm_per_V": {"r²SCAN+rVV10": -3.9, "r²SCAN": -3.6, "PBEsol": -4.1, "LDA": -4.2, "HSE06": -3.6}, "d15_pm_per_V": {"r²SCAN+rVV10": -3.8, "r²SCAN": -3.4, "PBEsol": -3.8, "LDA": -4.0, "HSE06": -3.3}, "d33f_pm_per_V": {"r²SCAN+rVV10": 6.09, "r²SCAN": 5.73, "PBEsol": 6.3, "LDA": 6.4, "HSE06": 5.76}, "e31f_C_per_m2": {"r²SCAN+rVV10": -1.26, "r²SCAN": -1.16, "PBEsol": -1.24, "LDA": -1.35, "HSE06": -1.17}, "thickness_coupling_kt2_percent": {"r²SCAN+rVV10": 7.8, "r²SCAN": 7.0, "PBEsol": 7.5, "LDA": 8.3, "HSE06": 7.3}, "C33_GPa": {"r²SCAN+rVV10": 260, "r²SCAN": 260, "PBEsol": 246, "LDA": 258, "HSE06": 263}, "C11_GPa": {"r²SCAN+rVV10": 293, "r²SCAN": 291, "PBEsol": 278, "LDA": 295, "HSE06": 298}, "C12_GPa": {"r²SCAN+rVV10": 141, "r²SCAN": 136, "PBEsol": 134, "LDA": 145, "HSE06": 137}, "C13_GPa": {"r²SCAN+rVV10": 120, "r²SCAN": 117, "PBEsol": 115, "LDA": 125, "HSE06": 118}, "C44_GPa": {"r²SCAN+rVV10": 78, "r²SCAN": 78, "PBEsol": 73, "LDA": 76, "HSE06": 82}, "sound_speed_along_c_km_per_s": {"r²SCAN+rVV10": 7.2, "r²SCAN": 7.19, "PBEsol": 7.0, "LDA": 7.11, "HSE06": 7.25}, "gap_eV": {"r²SCAN+rVV10": 2.79, "r²SCAN": 2.8, "PBEsol": 2.35, "LDA": 2.55, "HSE06": 3.58}, "lattice_constants_A": {"r²SCAN+rVV10": [3.28, 5.205], "r²SCAN": [3.286, 5.22], "PBEsol": [3.281, 5.208], "LDA": [3.252, 5.159], "HSE06": [3.286, 5.214]}, "what_explains_them_in_r²SCAN+rVV10": {"c_over_a": 1.587, "mean_u": 0.3841, "least_and_most_buckling_of_a_column_A": [0.47, 0.67], "volume_per_cation_site_A3": 24.25, "density_g_per_cm3": 5.434, "by_element": {"Ga": {"coordination": 4.0, "bond_A": 1.957, "bader_charge_e": 1.65, "born_charge_11_33_e": [2.7, 2.79], "shift_against_N_pm_per_MV_per_cm": 0.27, "shift_against_N_pm_per_percent_of_strain": 0.83}, "Sc": {"coordination": 4.0, "bond_A": 2.077, "bader_charge_e": 1.89, "born_charge_11_33_e": [3.03, 3.31], "shift_against_N_pm_per_MV_per_cm": 0.42, "shift_against_N_pm_per_percent_of_strain": 2.29}, "Gd": {"coordination": 4.0, "bond_A": 2.225, "bader_charge_e": 1.87, "born_charge_11_33_e": [3.19, 3.44], "shift_against_N_pm_per_MV_per_cm": 0.44, "shift_against_N_pm_per_percent_of_strain": 2.62}, "N": {"coordination": 3.9, "bond_A": 1.983, "bader_charge_e": -1.71, "born_charge_11_33_e": [-2.79, -2.93]}}, "largest_shear_stress_that_the_held_shape_leaves_GPa": 0.3, "effective_polar_frequency_11_33_per_cm": [538, 472], "ions'_part_of_the_permittivity_33": {"linear": 6.94, "between fields of ±1 MV/cm": 6.94}, "with_the_ions_clamped": {"e33_C_per_m2": -0.88, "C33_GPa": 375}, "ions'_part_of_e33_C_per_m2": {"linear": 2.46, "between strains of ±0.5%": 2.46}}}}, "changes": {"from": "GaN with Sc on 25% of the cation sites, stress-free", "the wurtzite phase's static permittivity along c": {"r²SCAN+rVV10": 0.31, "r²SCAN": 0.3, "PBEsol": 0.33, "LDA": 0.35, "HSE06": 0.28, "methods_agree_on_the_sign": "yes"}, "the wurtzite phase's e33, in C/m²": {"r²SCAN+rVV10": 0.06, "r²SCAN": 0.06, "PBEsol": 0.07, "LDA": 0.07, "HSE06": 0.06, "methods_agree_on_the_sign": "yes"}, "the wurtzite phase's d33 with its plane clamped, in pm/V": {"r²SCAN+rVV10": 0.45, "r²SCAN": 0.43, "PBEsol": 0.52, "LDA": 0.53, "HSE06": 0.43, "methods_agree_on_the_sign": "yes"}, "the wurtzite phase's thickness coupling kt², in %": {"r²SCAN+rVV10": 0.6, "r²SCAN": 0.6, "PBEsol": 0.7, "LDA": 0.8, "HSE06": 0.6, "methods_agree_on_the_sign": "yes"}, "the wurtzite phase's C33, in GPa": {"r²SCAN+rVV10": -9, "r²SCAN": -10, "PBEsol": -10, "LDA": -11, "HSE06": -10, "methods_agree_on_the_sign": "yes"}}, "r²SCAN+rVV10_structure_of_the_wurtzite_phase": {"cell_A": [[9.841, 0.0, 0.0], [0.0, 11.363, 0.0], [0.0, 0.0, 10.409]], "fractional_positions": {"Ga": "0.9988 0.0043 0.0005; 0.1640 0.2499 0.0011; 0.9996 0.1635 0.2509; 0.1633 0.4063 0.2488; 0.9947 0.0008 0.5010; 0.1565 0.2521 0.5016; 0.9956 0.1686 0.7516; 0.1620 0.4147 0.7527; 0.9984 0.4922 0.9958; 0.1622 0.9221 0.2537; 0.9958 0.4965 0.5099; 0.1600 0.7528 0.5135; 0.9923 0.6639 0.7523; 0.1611 0.9229 0.7485; 0.3331 0.1730 0.2602; 0.5019 0.4128 0.2546; 0.5076 0.2498 0.5015; 0.3331 0.4969 0.0050; 0.5017 0.7485 0.9960; 0.5058 0.9210 0.2546; 0.5091 0.7513 0.5036; 0.5027 0.9147 0.7470; 0.8346 0.2475 0.9999; 0.6666 0.1635 0.2562; 0.6723 0.9986 0.5037; 0.8341 0.2491 0.5036; 0.6735 0.1647 0.7487; 0.8348 0.4153 0.7531; 0.6660 0.5018 0.9984; 0.8327 0.7515 0.9964; 0.8319 0.9239 0.2525; 0.6753 0.5015 0.5042; 0.8332 0.7511 0.5082; 0.6740 0.6697 0.7526; 0.8386 0.9174 0.7497", "Sc": "0.1639 0.7537 0.9809; 0.3307 0.0012 0.0085; 0.5026 0.2536 0.0013; 0.3331 0.9965 0.4839; 0.3296 0.1643 0.7397; 0.5045 0.4180 0.7430; 0.3359 0.6740 0.2450; 0.3285 0.4966 0.4878; 0.3361 0.6658 0.7415; 0.6714 0.9958 0.9950; 0.8303 0.4066 0.2470; 0.6637 0.6713 0.2454", "Gd": "0.0025 0.6678 0.2491", "N": "0.9993 0.0019 0.1902; 0.1662 0.2434 0.1911; 0.9969 0.1645 0.4395; 0.1496 0.4117 0.4361; 0.9977 0.0052 0.6884; 0.1520 0.2541 0.6882; 0.9990 0.1691 0.9405; 0.1676 0.4148 0.9413; 0.0050 0.4815 0.1800; 0.1781 0.7694 0.1774; 0.9989 0.6638 0.4655; 0.1498 0.9110 0.4410; 0.9988 0.4985 0.6980; 0.1547 0.7553 0.7049; 0.9878 0.6567 0.9431; 0.1586 0.9297 0.9341; 0.3341 0.0057 0.2170; 0.5013 0.2478 0.2032; 0.3314 0.1803 0.4504; 0.5144 0.4145 0.4451; 0.3333 0.9876 0.6855; 0.5115 0.2433 0.6893; 0.3275 0.1714 0.9403; 0.4999 0.4258 0.9420; 0.3312 0.4899 0.1993; 0.5002 0.7647 0.1829; 0.3320 0.6793 0.4520; 0.5159 0.9121 0.4412; 0.3227 0.4923 0.6850; 0.5147 0.7522 0.6897; 0.3413 0.6593 0.9443; 0.4968 0.9094 0.9341; 0.6660 0.0037 0.1960; 0.8320 0.2342 0.1875; 0.6704 0.1639 0.4446; 0.8346 0.4146 0.4481; 0.6710 0.9988 0.6935; 0.8338 0.2509 0.6912; 0.6751 0.1685 0.9350; 0.8301 0.4130 0.9426; 0.6581 0.4968 0.1856; 0.8240 0.7676 0.1814; 0.6718 0.6656 0.4462; 0.8340 0.9154 0.4420; 0.6807 0.5075 0.6917; 0.8347 0.7536 0.6951; 0.6687 0.6674 0.9421; 0.8466 0.9126 0.9354"}}, "run_times": ["one phase's search with PET-MAD, and its r²SCAN+rVV10 relaxations in our DFT code, 2 runs (96 atoms): 137 to 200 s each on 8 vCPUs (AMD EPYC).", "r²SCAN+rVV10 relaxations and responses to fields and strains, for 1 phase, in our DFT code (96 atoms): 139 s on one H200.", "the phases relaxed again in r²SCAN, in our DFT code, with steps from PET-MAD (96 atoms): 61 s on 8 vCPUs (AMD EPYC).", "r²SCAN relaxations and responses to fields and strains, for 1 phase, in our DFT code (96 atoms): 85 s on one H200.", "the phases relaxed again in PBEsol, in our DFT code, with steps from PET-MAD (96 atoms): 41 s on 8 vCPUs (AMD EPYC).", "PBEsol relaxations and responses to fields and strains, for 1 phase, in our DFT code (96 atoms): 79 s on one H200.", "the phases relaxed again in LDA, in our DFT code, with steps from PET-MAD (96 atoms): 54 s on 8 vCPUs (AMD EPYC).", "LDA relaxations and responses to fields and strains, for 1 phase, in our DFT code (96 atoms): 69 s on one H200.", "HSE06 relaxations and responses to fields and strains, for 1 phase, in our DFT code (96 atoms): 211 s on one H200."]}